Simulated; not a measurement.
{"conductor": "Al3Sc (L12)", "space_group": "Pm-3m (221)", "shape": "a free-standing (111) film", "atoms_in_the_bare_cut's_repeat": "Al39Sc13", "nominal_thickness_nm_at_r²SCAN's_lattice": 3.07, "series": ["The (111) films of Al3Sc (L12)", "Conductors' bare films of about 3 nm in thickness"], "about": "The ballistic conductance counts the channels that are open along the current, with the atoms at rest. It's the most that this perfect periodic structure could pass, with ideal contacts, and isn't a resistivity: a real line conducts far less once it's longer than a mean free path, and roughness can scatter its surface's states most.", "method": "Plane-wave PAW DFT in VASP, in r²SCAN, PBEsol and RPBE, at 450 eV, with the datasets Al and Sc_sv, about 15 Å of vacuum and no dipole correction. The structure is r²SCAN's, and in PBEsol and RPBE it's scaled evenly to that method's own bulk volume, without being relaxed again. The self-consistent run, which gives the work function, has a Gaussian smearing of 0.06 eV, and k-points that span 60 Å or more. In its fixed potential we took the bands and their slopes at 30 k-points in r²SCAN. Our own script then continued each level linearly across its cell of that mesh, found the chemical potential at 300 K, and averaged the number of open channels over the electrons' energies. The bulk's values are calculated likewise, along the same direction. The nominal thickness is that of a layer that holds the conductor's atoms at the bulk's mean volume for an atom. The excess energy is at 0 K, over as much of the bulk crystal as its atoms make. 1 fΩ m² is 10⁻¹⁵ Ω m², and one quantum is 77.5 µS.", "structure_found_by": "It's a flat cut through the crystal. It keeps r²SCAN's bulk lattice along its plane, in the shortest repeat. PBEsol relaxed all its atoms, both as cut and from a shaken start with no symmetry. The shaken one ended no lower, to within 13 meV, so r²SCAN then relaxed the other. Longer repeats and other packings weren't searched, so it needn't be the lowest form, and a real film might reconstruct or break up. r²SCAN's relaxation has 0.1 eV of smearing, and k-points that span 40 Å or more. With those it also tried a start with parallel moments and one with mixed signs. No moment of 0.1 μB stayed that lowers the cell by 3 meV, so the final runs start with no spin.", "tests": "Our sums gave free electrons' exact conductance within 1% in one, two and three dimensions, but they can miscount at a node or a small gap, usually upwards, unless the mesh there is very fine. Several metals' bulk conductances are within about 1% of those that a second code, our DFT code, gave by another method, and CoSi's and CuAl2's within 3%. A finer mesh moved most tested bulks' by at most about 1%. In seven films, of Cu, Ru, Mo, NiAl, MoP, CoSi and NbAs, a cutoff of 600 eV, 5 Å more vacuum, denser k-points or a finer mesh for the bands moved r²SCAN's conductance by at most 1.1%, its excess energy by 0.4% and its work function by 0.03 eV (0.7%). ", "lab_check": "The conductance hasn't been checked against measurements. The work functions missed our check, on 24 clean faces of ten elements, in films of 1.5 nm or more, against Derry, Kern and Worth's recommended values (as arXiv:1902.07811 quotes them). On average r²SCAN's were 0.28 eV (5.9%) off, PBEsol's 0.20 eV (4.2%) and RPBE's 0.41 eV (8.7%), mostly too low, where our mark was 5%. Their changes between faces were 38 to 43% off, against a mark of 35%, though about 89% had the right sign.", "results": {"r²SCAN": {"ballistic_conductance_along": {"[10-1]": {"in_quanta_of_2e2_over_h_per_nm_of_width": 14.9, "per_area_of_the_cross_section_per_fOhm_m2": 0.377, "the_bulk's_per_fOhm_m2": 0.571, "over_the_bulk's": 0.659, "quanta_with_the_chemical_potential_shifted_by_eV": {"-0.2": 17.5, "-0.1": 15.6, "+0.1": 15.2, "+0.2": 15.4}}, "[1-21]": {"in_quanta_of_2e2_over_h_per_nm_of_width": 14.5, "per_area_of_the_cross_section_per_fOhm_m2": 0.366, "the_bulk's_per_fOhm_m2": 0.562, "over_the_bulk's": 0.651, "quanta_with_the_chemical_potential_shifted_by_eV": {"-0.2": 17.3, "-0.1": 15.2, "+0.1": 14.8, "+0.2": 14.9}}}, "density_of_states_at_the_chemical_potential_per_eV_and_atom_of_the_conductor": 0.316, "the_bulk's_density_of_states": 0.291, "work_function_eV": 4.37, "excess_energy_eV_per_atom": 0.093, "excess_energy_per_nominal_surface_J_m2": 1.34}, "PBEsol": {"lengths_scaled_by": 0.9967, "ballistic_conductance_along": {"[10-1]": {"in_quanta_of_2e2_over_h_per_nm_of_width": 15.0, "per_area_of_the_cross_section_per_fOhm_m2": 0.381, "the_bulk's_per_fOhm_m2": 0.576, "over_the_bulk's": 0.662, "quanta_with_the_chemical_potential_shifted_by_eV": {"-0.2": 17.7, "-0.1": 15.6, "+0.1": 15.3, "+0.2": 15.6}}, "[1-21]": {"in_quanta_of_2e2_over_h_per_nm_of_width": 14.6, "per_area_of_the_cross_section_per_fOhm_m2": 0.369, "the_bulk's_per_fOhm_m2": 0.567, "over_the_bulk's": 0.652, "quanta_with_the_chemical_potential_shifted_by_eV": {"-0.2": 17.6, "-0.1": 15.3, "+0.1": 14.8, "+0.2": 15.2}}}, "density_of_states_at_the_chemical_potential_per_eV_and_atom_of_the_conductor": 0.343, "the_bulk's_density_of_states": 0.31, "work_function_eV": 4.35, "excess_energy_eV_per_atom": 0.096, "excess_energy_per_nominal_surface_J_m2": 1.39}, "RPBE": {"lengths_scaled_by": 1.0122, "ballistic_conductance_along": {"[10-1]": {"in_quanta_of_2e2_over_h_per_nm_of_width": 15.1, "per_area_of_the_cross_section_per_fOhm_m2": 0.376, "the_bulk's_per_fOhm_m2": 0.562, "over_the_bulk's": 0.67, "quanta_with_the_chemical_potential_shifted_by_eV": {"-0.2": 17.5, "-0.1": 15.7, "+0.1": 15.3, "+0.2": 15.2}}, "[1-21]": {"in_quanta_of_2e2_over_h_per_nm_of_width": 14.6, "per_area_of_the_cross_section_per_fOhm_m2": 0.365, "the_bulk's_per_fOhm_m2": 0.556, "over_the_bulk's": 0.657, "quanta_with_the_chemical_potential_shifted_by_eV": {"-0.2": 17.5, "-0.1": 15.5, "+0.1": 14.8, "+0.2": 14.8}}}, "density_of_states_at_the_chemical_potential_per_eV_and_atom_of_the_conductor": 0.345, "the_bulk's_density_of_states": 0.328, "work_function_eV": 4.19, "excess_energy_eV_per_atom": 0.078, "excess_energy_per_nominal_surface_J_m2": 1.09}}, "agreement_on_the_conductance_per_area": {"[10-1]": {"range_across_methods_as_percent_of_their_mean": 1, "it_is": "below the bulk's in every method"}, "[1-21]": {"range_across_methods_as_percent_of_their_mean": 1, "it_is": "below the bulk's in every method"}}, "inside_the_film": {"about": "In r²SCAN. The shares of the conductance along [10-1] weigh each state by its projections on the atoms' spheres, which favour d orbitals.", "layers": 13, "spacings_of_the_top_layers_in_the_bulk_and_here_A": [[2.359, 2.422], [2.359, 2.386], [2.359, 2.365]], "percent_of_the_conductance_by_layer_from_the_top": [["Al3Sc", 8.8], ["Al3Sc", 8.1], ["Al3Sc", 6.3], ["Al3Sc", 6.6], ["Al3Sc", 8.0], ["Al3Sc", 8.2], ["Al3Sc", 8.0], ["Al3Sc", 8.2], ["Al3Sc", 8.0], ["Al3Sc", 6.6], ["Al3Sc", 6.3], ["Al3Sc", 8.1], ["Al3Sc", 8.8]]}, "structure_in_r²SCAN": {"repeat_A": [[5.7793, 0.0, 0.0], [2.8897, 5.0051, 0.0]], "currents'_directions": {"[10-1]": [1.0, 0.0, 0.0], "[1-21]": [0.0, -1.0, 0.0]}, "atoms_A": [["Al", 4.31, 2.489, 7.348], ["Al", 2.89, 0.028, 7.348], ["Al", 1.469, 2.489, 7.348], ["Sc", 0.0, 0.0, 7.509], ["Al", 1.471, 0.849, 9.792], ["Al", 2.89, 3.306, 9.792], ["Al", 4.308, 0.849, 9.792], ["Sc", 5.779, 3.337, 9.864], ["Al", 7.226, 4.172, 12.196], ["Al", 5.779, 1.666, 12.196], ["Al", 4.332, 4.172, 12.196], ["Sc", 2.89, 1.668, 12.199], ["Al", 4.338, 2.504, 14.558], ["Al", 2.89, -0.004, 14.558], ["Al", 1.442, 2.504, 14.558], ["Sc", 0.0, 0.0, 14.571], ["Al", 1.445, 0.835, 16.923], ["Al", 2.89, 3.336, 16.923], ["Al", 4.334, 0.835, 16.923], ["Sc", 5.779, 3.337, 16.928], ["Al", 7.223, 4.17, 19.289], ["Al", 5.779, 1.67, 19.289], ["Al", 4.336, 4.17, 19.289], ["Sc", 2.89, 1.668, 19.287], ["Al", 4.334, 2.503, 21.65], ["Al", 2.89, 0.0, 21.65], ["Al", 1.445, 2.503, 21.65], ["Sc", 0.0, 0.0, 21.65], ["Al", 1.446, 0.835, 24.011], ["Al", 2.89, 3.335, 24.011], ["Al", 4.333, 0.835, 24.011], ["Sc", 5.779, 3.337, 24.013], ["Al", 7.224, 4.171, 26.377], ["Al", 5.779, 1.669, 26.377], ["Al", 4.335, 4.171, 26.377], ["Sc", 2.89, 1.668, 26.372], ["Al", 4.331, 2.501, 28.742], ["Al", 2.89, 0.004, 28.742], ["Al", 1.448, 2.501, 28.742], ["Sc", 0.0, 0.0, 28.729], ["Al", 1.443, 0.833, 31.104], ["Al", 2.89, 3.339, 31.104], ["Al", 4.337, 0.833, 31.104], ["Sc", 5.779, 3.337, 31.101], ["Al", 7.198, 4.156, 33.508], ["Al", 5.779, 1.699, 33.508], ["Al", 4.361, 4.156, 33.508], ["Sc", 2.89, 1.668, 33.436], ["Al", 4.359, 2.516, 35.952], ["Al", 2.89, -0.028, 35.952], ["Al", 1.421, 2.516, 35.952], ["Sc", 0.0, 0.0, 35.791]]}, "run_times": ["r²SCAN relaxation of a bulk crystal, in VASP (4 atoms): 21 s on 16 vCPUs (AMD EPYC).", "r²SCAN bands of a bulk crystal, in VASP (4 atoms): 249 s on 32 vCPUs (Intel Xeon).", "PBEsol relaxation of a bulk crystal, in VASP, 2 runs (4 atoms): 11 to 19 s each on 16 vCPUs (AMD EPYC).", "PBEsol bands of a bulk crystal, in VASP (4 atoms): 132 s on 32 vCPUs (AMD EPYC).", "RPBE relaxation of a bulk crystal, in VASP, 2 runs (4 atoms): 11 to 17 s each on 16 vCPUs (AMD EPYC).", "RPBE bands of a bulk crystal, in VASP (4 atoms): 50 s on 32 vCPUs (AMD EPYC).", "PBEsol relaxation of a film, in VASP, 2 runs (52 atoms): 867 to 1,474 s each on 32 vCPUs (AMD EPYC).", "r²SCAN relaxation of a film, in VASP (52 atoms): 4,124 s on 32 vCPUs (AMD EPYC).", "r²SCAN single point of a film, in VASP, 2 runs (52 atoms): 2,209 to 2,771 s each on 32 vCPUs (AMD EPYC, Intel Xeon).", "r²SCAN bands of a film, in VASP (52 atoms): 5,364 s on 32 vCPUs (AMD EPYC).", "r²SCAN single point of a bulk crystal, in VASP (4 atoms): 198 s on 16 vCPUs (AMD EPYC).", "PBEsol bands of a film, in VASP (52 atoms): 1,840 s on 32 vCPUs (Intel Xeon).", "PBEsol single point of a bulk crystal, in VASP (4 atoms): 56 s on 16 vCPUs (AMD EPYC).", "RPBE bands of a film, in VASP (52 atoms): 2,154 s on 32 vCPUs (AMD EPYC).", "RPBE single point of a bulk crystal, in VASP (4 atoms): 57 s on 16 vCPUs (Intel Xeon)."]}